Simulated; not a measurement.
{"formula": "LiTaO3", "space_group": "R3c", "property": "point defect", "of": {"defect": "W on Ta's site"}, "method": {"name": "HSE06 supercell at one k-point, with the atoms relaxed from where r²SCAN left them after a search in PBEsol, and corrected for its size, with r²SCAN's changes of energy in a larger supercell of 190 atoms", "program": "VASP 6.6.1, with our DFT code for the band gap and the permittivities, and pydefect 0.10.1 for the correction", "known_error": "Twenty donors' levels were 0.13 eV from measured ones on average, but the eight deeper than 0.1 eV were 0.3 off and the worst 1.2; those tests had no larger supercell and no relaxation in the hybrid."}, "notes": ["Charges from +1 to −3 were calculated, in a supercell of 80 atoms whose images lie 10.3 Å apart. There, at one mean-value k-point, away from Γ, VASP relaxed 23 defect structures with PBEsol, and then, with r²SCAN, the best at each charge that the defect held. A relaxation stops, often at its first step in the second functional, once it is predicted to gain under 4 meV more in the first or 8 meV in the second, and that gain is counted. One that runs out of steps may have up to 50 meV left. The size correction (after Kumagai and Oba) uses a static permittivity of 33 to 39 by axis.", "Where W has a partly filled d or f shell, its levels are less sure, since its starting structures and spins are r²SCAN's, and a hybrid too can misplace such a shell.", "Each charge's spin was chosen in PBEsol, at a k-point that splits degenerate levels, so a higher one may be the true one. Only the nearest neighbours are listed, so longer bonds may be left out.", "In such a compound of Ta, HSE06's gap may be too wide as well as too narrow, and the levels' depths err with it.", "The remaining notes are on the crystal's structure and ground state.", "In a wide-gap oxide of Ti, V, Nb, Ta, Mo or W, the gap in r²SCAN is typically 0 to 15% below the measured edge of absorption, by our tests.", "With spin–orbit coupling a gap in r²SCAN is usually too narrow, so it needn't be nearer the real one than the gap without."], "caution": "The crystal's structure or ground state is in some doubt; see the notes after the results.", "values": {"host_band_gap_eV": 5.41, "stable_charges": [1, 0, -1, -2], "transition_levels": [{"charges": "+1/0", "above_valence_band_eV": 4.04, "below_conduction_band_eV": 1.36}, {"charges": "0/-1", "above_valence_band_eV": 4.35, "below_conduction_band_eV": 1.06}, {"charges": "-1/-2", "above_valence_band_eV": 4.69, "below_conduction_band_eV": 0.71}], "capture_of_a_carrier": {"charge_before": 0, "captures": "hole", "zero_phonon_line_eV": 4.04, "relaxation_energy_eV": 1.07, "mean_phonon_energy_meV": 91, "huang_rhys_factor": 11.8, "classical_barrier_to_nonradiative_capture_eV": 2.07, "emission_peak_if_radiative_eV": 2.98, "emission_width_at_300_K_eV": 0.76}}, "structure": {"cell": {"a": 5.136, "c": 13.8}, "sites": [["Li", "6a", 0, 0, 0], ["Ta", "6a", 0, 0, 0.2168], ["O", "18b", 0.0471, 0.3437, 0.2856]], "relaxed_in": "r²SCAN", "starting_structure": "a measured one from the Crystallography Open Database"}, "ground_state": {"method": "r²SCAN", "program": "our DFT code", "energy_above_hull_meV_per_atom": 0, "magnetic_order": "none"}, "notes_on_the_results": {"notes": ["VASP then relaxed the perfect cell and four of the defect's structures in HSE06, on the same lattice. The perfect cell's atoms moved by up to 0.02 Å, which gained 0.08 eV, and the defect's structures were given the same moves beforehand. The valence-band top is the perfect cell's highest level, moved by r²SCAN's step from its k-point to the true top. The gap of 5.41 eV is HSE06's by our DFT code on r²SCAN's structure, plus the 0.02 eV by which relaxing widened it at the cell's k-point. These values leave out spin–orbit coupling, which narrows the ground state's gap by 0.13 eV.", "With r²SCAN, VASP also relaxed the states that are stable or nearly so in a larger supercell, of 190 atoms whose images lie 13.7 Å apart, and corrected them likewise. That changed their energies by +0.01 eV at +1, +0.03 eV at 0, +0.02 eV at −1 and −0.05 eV at −2. HSE06 wasn't run in that cell, and its energies at those charges are given the same changes.", "As the Fermi level rises through the gap, the defect's charge goes from +1 to 0, then −1, then −2. (+1/0) lies 4.04 eV above the valence-band top and 1.36 eV below the conduction-band bottom. (0/−1) lies 4.35 eV above the valence-band top and 1.06 eV below the conduction-band bottom. (−1/−2) lies 4.69 eV above the valence-band top and 0.71 eV below the conduction-band bottom.", "Counting from the valence-band top, the study from r²SCAN's energies, in HSE06's gap of 5.39 eV on r²SCAN's structure, has (+1/0) at 4.20 eV; (0/−1) at 4.44 eV; (−1/−2) at 4.68 eV.", "At a charge of +1, it has 6 O at 1.83 to 2.02 Å, where Ta had 6 O at 1.90 to 2.07 Å. At a charge of 0, with one unpaired electron and 79% of the atoms' spin on one W, it has 6 O at 1.84 to 2.03 Å, where Ta had 6 O at 1.90 to 2.07 Å. At a charge of −1, with two unpaired electrons and 84% of the atoms' spin on one W, it has 6 O at 1.96 to 2.05 Å, where Ta had 6 O at 1.90 to 2.07 Å. At a charge of −2, with three unpaired electrons and 80% of the atoms' spin on one W, it has 6 O at 2.03 to 2.06 Å, where Ta had 6 O at 1.90 to 2.07 Å.", "The defect's own relaxation in HSE06 gained 0.01 eV at +1, 0.02 eV at 0, 0.03 eV at −1 and 0.07 eV at −2.", "At a charge of 0 the defect can capture a hole from the valence-band top, which frees 4.04 eV. The atoms then move, by 2.1 amu^½ Å in mass-weighted distance, and give 1.07 eV to phonons, so the emission peaks at 2.98 eV. Of that relaxation, 0.41 eV is the correction for the cell's size, mostly for the ions' polarisation beyond it. The motion and its forces are only those within the cell. By the forces that set off that motion, the phonons' mean energy is 91 meV, and so the Huang–Rhys factor is 12. That makes the band 0.73 eV wide at half its height in the cold, and 0.76 eV at 300 K. The two states' parabolas cross 2.1 eV up, which is the classical barrier to capture without light. Any error in HSE06's gap passes into these energies. Stiff modes rule the phonons' mean energy, so the Huang–Rhys factor is a lower bound. In our one test, HSE06 put the emission of C in GaN 0.6 eV too low.", "The remaining notes are on the crystal's structure and ground state.", "Learned potentials relaxed some other structures of this formula and put them higher, and DFT didn't calculate them, so one may still be lower."]}, "run_times": {"this_property": ["Our DFT code, r²SCAN single point (10 atoms, 108 k-points): 4 s on 4 vCPUs (Intel Xeon 6975P-C).", "Our DFT code, HSE06 single point with band energies (10 atoms, 4×4×4 k-mesh, bands at 3 k-points): 14 s on 16 vCPUs (Intel Xeon).", "Our DFT code, r²SCAN single point with band energies (10 atoms, 6×6×6 k-mesh, bands at 4 k-points): 6 s on 4 vCPUs (AMD EPYC 9R45).", "Our DFT code, r²SCAN DFPT Γ-point phonons, permittivity and Born charges with their ground state (10 atoms, 108 k-points, 108-point k-mesh for the density and further k-points of its own for the field's response): 42 s on 4 vCPUs (Intel Xeon Platinum 8259CL).", "pydefect, finite-size charge corrections, 32 runs: 1 to 3 s each on 4 vCPUs, summing to 66 s.", "Its runs, timed or not, include those on the perfect crystal, and the semilocal search for the defect's structures."]}}